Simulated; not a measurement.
{"formula": "PbMn(SeO4)2", "space_group": "R32", "property": "electric field gradients and quadrupole couplings", "method": {"name": "r²SCAN+U (U = 1.7 eV on Mn)", "program": "dft", "known_error": "In our tests on 74 crystals, none a known magnet or with a U, 83 quadrupole couplings lay typically 10% from the measured ones, but small ones can be far off, and in four salts with nearly degenerate d orbitals Fe's Mössbauer splittings were mostly 1.6 to 3 times too large."}, "notes": ["The gradients are for atoms at rest. Vzz is the tensor's principal value of largest size. A coupling is the size of eQVzz/h, for the isotope's tabulated quadrupole moment Q (Stone, IAEA, INDC(NDS)-0833, 2021). A site's number counts its element's sites in the structure's order.", "Spin–orbit coupling is left out, which can move the gradients at and beside Pb. In our tests it moved some heavy elements' by next to nothing, and Bi's in Bi₂Se₃ by over half.", "We haven't compared a gradient at Pb with measurement, so the known error doesn't cover it.", "The gradients are those of the magnetic state, whose order, uneven filling of the orbitals or slight distortion can give a site a gradient or an asymmetry that the structure's symmetry forbids. Where it makes a site's atoms differ, the largest is given. An NQR line leaves out the hyperfine field of that order, which would split it.", "The remaining notes are on the crystal's structure and ground state.", "In our tests on oxides of divalent Mn or Ni, the gap in r²SCAN with a U was mostly too narrow, by up to 1.8 eV.", "With spin–orbit coupling a gap in r²SCAN+U is usually too narrow, so it needn't be nearer the real one than the gap without.", "r²SCAN+U can choose the wrong magnetic order, or give one to a crystal that really has none."], "caution": "The crystal's structure or ground state is in some doubt; see the notes after the results.", "structure": {"cell": {"a": 4.971, "c": 22.818}, "sites": [["Pb", "3a", 0, 0, 0], ["Mn", "3b", 0, 0, 0.5], ["Se", "6c", 0, 0, 0.2497], ["O", "6c", 0, 0, 0.3222], ["O", "18f", 0.001, 0.3173, 0.2286]], "relaxed_in": "r²SCAN+U (U = 1.7 eV on Mn)", "starting_structure": "a calculated one from the Alexandria database"}, "values": {"sites": {"Pb": {"Vzz_1e21_V_per_m2": 5.52, "asymmetry": 0.0}, "Mn": {"Vzz_1e21_V_per_m2": -3.31, "asymmetry": 0.0, "Vzz_axis": "along c", "isotope": "55Mn", "quadrupole_coupling_size_MHz": 26.4, "highest_NQR_line_MHz": 7.91}, "Se": {"Vzz_1e21_V_per_m2": -0.69, "asymmetry": 0.0}, "O1": {"Vzz_1e21_V_per_m2": 15.9, "asymmetry": 0.0, "isotope": "17O", "quadrupole_coupling_size_MHz": 9.83, "highest_NQR_line_MHz": 2.95}, "O2": {"Vzz_1e21_V_per_m2": 17.0, "asymmetry": 0.28, "isotope": "17O", "quadrupole_coupling_size_MHz": 10.5, "highest_NQR_line_MHz": 3.1}}}, "ground_state": {"method": "r²SCAN+U", "program": "dft", "energy_above_hull_meV_per_atom": 95, "magnetic_order": "ferromagnetic", "kind_of_order_is_decided_in_this_method": false}, "notes_on_the_results": {"notes": ["By Löwdin's projections, Mn's d orbitals hold 5.17 electrons, and dxy + dx²−y² − (dxz + dyz)/2 − dz² is −0.03, with z along the axis of Vzz. These counts move charge from anions to cations, so they compare only between sites with like neighbours, and to about 0.03 electron. A positive imbalance makes Vzz more positive, but uneven p orbitals, which aren't counted, often outweigh it.", "The remaining notes are on the crystal's structure and ground state.", "The magnetic order is undecided, since the lowest states are too close to rank with confidence.", "The gap depends on the order: in r²SCAN+U and on the same k-points, another state, with opposed spins and no net moment, has a gap that is 0.13 eV wider."]}, "run_times": {"this_property": ["r²SCAN+U single point with electric field gradients (12 atoms, 256 k-points, spin-polarised): 85 s on 4 vCPUs (Intel Xeon).", "r²SCAN+U single point (12 atoms, 256 k-points, spin-polarised): 83 s on 4 vCPUs (Intel Xeon).", "Together these used 11 vCPU-minutes."]}}